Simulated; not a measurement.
{"formula": "Sr3Au2Sn3", "space_group": "Cmcm", "property": "Mössbauer parameters", "of": {"nucleus": "197Au"}, "method": {"name": "r²SCAN", "program": "dft", "known_error": "Those of linear gold(I) were 11 to 38% too small, and those of square-planar gold(III) up to 1.9 mm/s off, most of all where the measured one is near zero."}, "notes": ["Spin–orbit coupling is left out, which can move the gradients at and beside Au and Sn. In our tests it moved some heavy elements' by next to nothing, and Bi's in Bi₂Se₃ by over half.", "The line was fitted to shifts from −1.47 to +2.45 mm/s, so one outside that range may be further off."], "values": {"sites": {"Au": {"isomer_shift_mm_per_s": null, "quadrupole_splitting_mm_per_s": 2.02, "Vzz_1e21_V_per_m2": 18.8, "asymmetry": 0.26, "Vzz_axis": "towards a neighbouring Sn"}}}, "structure": {"cell": {"a": 4.819, "b": 11.593, "c": 16.259}, "sites": [["Sr", "4c", 0, 0.1282, 0.25], ["Sr", "8f", 0, 0.4062, 0.1098], ["Au", "8f", 0, 0.3021, 0.6037], ["Sn", "4c", 0, 0.8318, 0.25], ["Sn", "8f", 0, 0.1201, 0.0354]], "relaxed_in": "r²SCAN", "starting_structure": "a calculated one from the Alexandria database"}, "ground_state": {"method": "r²SCAN", "program": "dft", "energy_above_hull_meV_per_atom": 33, "magnetic_order": "none"}, "notes_on_the_results": {"notes": ["The parameters are for atoms at rest. Velocities are for the γ ray of 77.3 keV. The splitting has the sign of eQVzz, for the ground level's tabulated quadrupole moment Q of +547 mb (Stone, IAEA, INDC(NDS)-0833, 2021).", "At Au the isomer shift comes out as +3.28 mm/s.", "By Löwdin's projections in the DFT code, Au's d orbitals hold 9.63 electrons, and dxy + dx²−y² − (dxz + dyz)/2 − dz² is −0.03, with z along the axis of Vzz. These counts move charge from anions to cations, so they compare only between sites with like neighbours, and to about 0.03 electron. A positive imbalance makes Vzz more positive, but uneven p orbitals, which aren't counted, often outweigh it.", "The isomer shift is against a source in Pt, from the density at the nucleus by a straight line that is fitted to the measured shifts of 12 sites. It misses those by nearly a fifth of their range, so the shift isn't given as a value."]}, "run_times": {"this_property": ["r²SCAN single point with electric field gradients (16 atoms, 480 k-points): 2.6 min on 4 vCPUs (Intel Xeon).", "r²SCAN single point with electric field gradients on a coarser k-mesh as a check (16 atoms, 240 k-points): 1.9 min on 4 vCPUs (Intel Xeon).", "r²SCAN single point (16 atoms, 240 k-points): 27 s on 16 vCPUs (AMD EPYC).", "Together these used 25 vCPU-minutes."]}}